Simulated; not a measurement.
{"formula": "V2MoSe4S2", "space_group": "P3m1", "property": "lattice thermal conductivity", "of": {"temperature_K": 600}, "method": {"name": "the phonons' Boltzmann equation by relaxation times, with three-phonon and isotope scattering but none by spins, and wave-like tunnelling between branches, on forces from r²SCAN+rVV10", "program": "The DFT code and phono3py 4.13, with our own scripts for the force constants", "known_error": "In our tests near 300 K, some in PBEsol, crystals that were too anharmonic for this method or had imaginary modes came out at 0.3 to 4 times the measured value."}, "notes": ["The crystal is taken as perfectly ordered, and any mixing of its elements on one kind of site, as in a solid solution, would usually lower the conductivity, and greatly if their masses differ widely.", "The forces are those of the ferrimagnetic state that was calculated, at 0 K. Heat that the spins carry is left out, and so is their scattering of phonons. That scattering would lower the lattice's part, above all where the spins are disordered. In our test at 300 K, MnF₂, MnO and MnTe, and NiO and Fe₂O₃ with a U, came out at 0.7 to 1.4 times their measured conductivities, but Cr₂O₃ at 3.4 times.", "An element's sites are numbered in the order in which the structure lists them.", "The remaining notes are on the crystal's structure and ground state.", "r²SCAN+rVV10 can choose the wrong magnetic order, or give one to a crystal that really has none."], "caution": "Some of these results are doubtful; see the notes after them.", "structure": {"cell": {"a": 3.269, "c": 19.658}, "sites": [["V", "1a", 0, 0, 0], ["V", "1b", "1/3", "2/3", 0.33], ["Mo", "1a", 0, 0, 0.6508], ["Se", "1a", 0, 0, 0.2486], ["Se", "1a", 0, 0, 0.4112], ["Se", "1b", "1/3", "2/3", 0.0814], ["Se", "1b", "1/3", "2/3", 0.9187], ["S", "1b", "1/3", "2/3", 0.5731], ["S", "1b", "1/3", "2/3", 0.7284]], "relaxed_in": "r²SCAN+rVV10", "starting_structure": "a calculated one from the Alexandria database"}, "values": {"conductivity_W_per_m_K": null}, "ground_state": {"method": "r²SCAN+rVV10", "program": "dft", "energy_above_hull_meV_per_atom": 35, "magnetic_order": "ferrimagnetic", "kind_of_order_is_decided_in_this_method": false}, "notes_on_the_results": {"notes": ["The conductivity isn't settled, since the fitted force constants give imaginary phonons, among them one of 11i cm⁻¹ at A (in the Brillouin zone of P3m1), moving the atoms mostly perpendicular to c, with 47% of its kinetic energy on Se (16% on Se4 and 15% on Se3), 22% on Mo, 15% on V (10% on V1) and 15% on S, so the crystal may be unstable at 0 K in this method, though the error from the fit or the k-points can be as large in a soft mode.", "With the imaginary modes simply left out, phono3py gives 13 W/(m K) at 600 K, as a mean over directions, with principal values from 0.41 to 19. That is by relaxation times and tunnelling, and without four-phonon scattering. It may be far off, and counts as no value. In our test in DFT, five real crystals with modes of up to 110i cm⁻¹ came out at 0.3 to 1.9 times their measured conductivities.", "Its harmonic spectrum, by frozen waves, leaves it unsettled whether any mode is imaginary. The lowest came out at 12i cm⁻¹ at A.", "The remaining notes are on the crystal's structure and ground state.", "The magnetic order is undecided, since the lowest states are too close to rank with confidence. Its opposed V moments are equal, as in an antiferromagnet, and it counts as ferrimagnetic only because no symmetry relates their sites.", "The gap depends on the order: in r²SCAN+rVV10 and on the same k-points, another state, with a net moment of 2.0 μB per formula unit, has a gap that is 0.07 eV narrower.", "Calculated moments can open a gap as narrow as this crystal's in one that is really a metal, as r²SCAN's do in TaSe₂, though a real gap may also be wider."]}, "run_times": {"this_property": ["Drawing of randomly displaced supercells: 2 s on 4 vCPUs (AMD EPYC).", "r²SCAN+rVV10 single point, 162 runs (spin-polarised): from 37 s (27 atoms, 48 k-points) to 2.1 min (45 atoms, 48 k-points) on 16 vCPUs (AMD EPYC), summing to 3.0 h.", "phono3py, harmonic phonons, after a fit of force constants to given forces (9 atoms, 1,083 q-points): 38 s on 16 vCPUs (AMD EPYC).", "phono3py, phonon Boltzmann transport by relaxation times with three-phonon scattering, after a fit of force constants to given forces (9 atoms, 1,083 q-points): 2.0 min on 16 vCPUs (AMD EPYC).", "Together these used 49 vCPU-hours."]}}